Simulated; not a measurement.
{"film": "amorphous Ga–Zn oxide (Ga:Zn = 1:1)", "defect": "one added H", "method": "Plane-wave PAW DFT in VASP 6.6.1, with the potentials In_d, Ga_d_GW, Zn, O and H, at 450 eV, in a periodic amorphous cell of about 72 metal atoms, made self-consistent at the one k-point (¼, ¼, ¼). Each run begins with a rough one in PBEsol, which in a charged cell gives a BRMIX warning, as it starts from neutral atoms. Every run is a single point at a structure that r²SCAN relaxed in our DFT code, in a cell that a learned potential had quenched. A defect's structure is a minimum from a search about one site. It needn't be the lowest there, nor its charge the stable one. The cell has one defect for about 100 O, and a uniform background cancels any charge. Its O are matched to the perfect film's by the least movement, which also names any vacant site, and a distance from the defect is from the nearest of that site and its H. r²SCAN and LAK are meta-GGAs, and HSE06 is a screened hybrid. A quadrupole coupling, as NMR sees it, is C_Q = eQV_zz/h, where V_zz is the largest principal value in size of the electric field gradient at the nucleus, with the atoms at rest and no spin. η is that tensor's asymmetry, from 0 to 1, and near 1 the sign of C_Q means little. Q is 2.85783 for ²H, −25.58 for ¹⁷O, 772 for ¹¹⁵In, 107 for ⁷¹Ga and 122 for ⁶⁷Zn, in mb (Pyykkö, Mol. Phys. 116, 1328, 2018), the last good to 8%. The cores are frozen, so their polarisation is left out. The atoms described are any H, any hydroxyl's O, the nearest metal to any H on metal and, where electrons are trapped, the nearby metal or pair of metals whose spheres gain most s electrons in r²SCAN. Beside an H, those must also match the metals that hold the electrons in our DFT code. If that leaves no O or no metal, the most changed one is added, which is that within 4 Å whose 1s level the defect moves most, up or down. In, Ga and Zn count as bonded to O within 2.65, 2.35 and 2.5 Å, and to H within 2.45, 2.2 and 2.25, and H to O within 1.3.", "film's_making": "The film is modelled by 8 cubic, periodic and stoichiometric cells of 162 atoms, with no surface and no hydrogen of their own. A learned potential cooled each from a melt, at 10 K/ps from 1,900 to 700 K, at no pressure. r²SCAN relaxed the cells to zero pressure, though a cube keeps a shear stress of about 1 GPa, and aged them: it put a vacancy (neutral, and +2) or a proton at each O, or a hydride beside each metal atom, relaxed, undid that and relaxed again, and kept any form that was over 0.04 eV lower with no O–O or metal–metal bond. A wider search can still find lower ones. A sputtered or ALD film isn't made so, and its structure may differ.", "known_errors": "Against PySCF's r²SCAN with all electrons in 11 small molecules, the gradients at In, Ga and Zn were on average 10 to 12% too small with the usual potentials, and 2 to 4% with semicore ones, which free the next s and p shells. With either they were about 4% too small at O, and 3% too large at H. In four cells of amorphous InGaZnO₄, semicore potentials raised In's by 10%, Ga's by 9% and Zn's by 4%. No value here is corrected for that. In five defects' cells with the usual potentials, a cutoff of 600 eV or four k-points moved an element's in r²SCAN by under 1% on average. No larger cell was tried, and no second code has repeated a film.", "lab_check": "Against seven measured couplings of Zn, Ga and O in crystalline oxides and hydroxides, r²SCAN's median miss was 20%, which misses our bar of 15%, LAK's 20% and HSE06's 18%. r²SCAN's were 20 to 26% too small at three Ga, 43% at the one Zn, and up to 17% too large at three O. With semicore potentials, which we tried afterwards, its median miss was 18%. We found none at In or H, or in a film.", "series": "Quadrupole couplings: added H atoms in amorphous Ga–Zn oxide (Ga:Zn = 1:1)", "cell": {"name": "cell 5, site 148", "atoms_with_no_defect": "Ga36 Zn36 O90", "side_Å": 12.7, "film's_density_g/cm³": 5.17}, "charge": "−1", "hydrogen_is": "H on metal", "atoms_within_4_Å_of_the_defect_or_described_below,_by_their_numbers_in_this_cell,_xyz_in_Å": "H 162: 0.00 0.00 0.00; Zn 48: -0.87 1.32 0.48; Zn 43: -0.38 -0.80 -1.48; O 105: 0.57 0.34 -2.76; O 134: 0.22 -1.48 2.43; O 136: -1.53 -2.46 0.25; O 148: -0.75 1.29 2.50; O 161: -2.83 0.97 0.55; O 96: -2.19 -0.52 -2.08; O 84: 2.41 1.81 -0.59; O 133: -0.49 3.01 -0.41; Zn 56: 1.92 -2.04 1.47; O 147: 3.12 -0.66 0.46; Ga 16: 2.82 1.20 1.11; Ga 31: 0.49 0.15 3.23; Ga 22: 1.99 1.28 -2.27; Ga 11: -1.42 -2.28 2.05; O 158: 0.57 -2.39 -2.36; Ga 27: -3.46 0.15 -0.99; O 83: 2.28 0.37 2.82; Zn 67: 1.36 3.40 -0.16; O 119: 1.24 -3.47 0.44; O 78: 1.90 2.92 1.70", "about_this_form": ["This form came from a search for H on metal, which usually isn't the lowest at this charge: in r²SCAN a hydroxyl beside a metal–metal bond is often lower."], "nuclei": [{"nucleus": "²H of atom 162", "is": "an H on metal", "neighbours_(and_how_many_O_each_metal_has)": "Zn at 1.65 Å (3 O), Zn at 1.72 Å (3 O); nearest O at 2.84 and 2.85 Å", "C_Q_MHz": {"r²SCAN": 0.058, "LAK": 0.06, "HSE06": 0.061}, "η": {"r²SCAN": 0.51, "LAK": 0.51, "HSE06": 0.52}}, {"nucleus": "¹⁷O of atom 105", "is": "the most changed O within 4 Å", "neighbours_(and_how_many_O_each_metal_has)": "Ga at 1.77 Å (4 O), Zn at 1.97 Å (3 O), Zn at 2.01 Å (5 O)", "from_the_defect_Å": 2.84, "in_the_perfect_film": "Ga at 1.84 Å (4 O), Zn at 1.95 Å (4 O), Zn at 1.95 Å (4 O)", "moved_from_there_Å": 1.95, "in_the_perfect_film_in_r²SCAN": {"C_Q_MHz": 5.34, "η": 0.81}, "C_Q_MHz": {"r²SCAN": -3.33, "LAK": -3.11, "HSE06": -3.45}, "η": {"r²SCAN": 0.96, "LAK": 0.96, "HSE06": 0.95}}, {"nucleus": "⁶⁷Zn of atom 48", "is": "the nearest metal to an H on metal", "neighbours": "O at 1.96, 2.00 and 2.02 Å; H at 1.65 Å; nearest metal Zn at 2.93 Å", "from_the_defect_Å": 1.65, "in_the_perfect_film": "O at 1.95, 1.96, 2.00 and 2.05 Å; nearest metal Zn at 3.04 Å", "moved_from_there_Å": 0.22, "in_the_perfect_film_in_r²SCAN": {"C_Q_MHz": 14.7, "η": 0.79}, "C_Q_MHz": {"r²SCAN": 15.3, "LAK": 15.7, "HSE06": 15.9}, "η": {"r²SCAN": 0.49, "LAK": 0.48, "HSE06": 0.5}}], "other_atoms_within_4_Å": {"columns": "the atom (and its neighbours), its distance from the defect in Å, C_Q in MHz in the perfect film in r²SCAN, the same here in r²SCAN, LAK and HSE06, and η here in r²SCAN", "rows": ["Zn 43 (3 O and 1 H, was 4 O) 1.72 14.1 -10.5 -10.4 -10.4 0.35", "O 134 (Ga2Zn) 2.85 5.41 5.75 5.45 5.88 0.30", "O 136 (Ga2, was Ga2Zn) 2.90 5.46 4.41 4.03 4.61 0.82", "O 148 (Ga2Zn) 2.91 6.44 6.13 5.74 6.33 0.42", "O 161 (Ga2Zn) 3.04 5.46 5.32 4.98 5.49 0.59", "O 96 (GaZn2) 3.06 4.89 4.95 4.58 5.15 0.41", "O 84 (Ga2Zn) 3.08 -2.99 -4.82 -4.54 -5.01 0.49", "O 133 (GaZn2) 3.08 4.91 5.26 4.97 5.37 0.22", "Zn 56 (4 O) 3.16 14.7 16.2 16.4 16.6 0.88", "O 147 (Ga2Zn2) 3.23 -2.43 -2.61 -2.47 -2.74 0.22", "Ga 16 (5 O) 3.26 -15.0 -13.6 -13.7 -14.0 0.38", "Ga 31 (4 O) 3.27 17.5 16.1 16.0 16.7 0.06", "Ga 22 (4 O) 3.28 16.9 -22.2 -22.3 -23.5 0.11", "Ga 11 (4 O) 3.37 12.7 16.9 16.9 17.7 0.43", "O 158 (GaZn3) 3.41 2.60 -2.72 -2.48 -2.87 0.76", "Ga 27 (4 O) 3.61 -14.6 -13.1 -13.1 -13.9 0.65", "O 83 (Ga3) 3.65 5.32 5.41 5.18 5.56 0.33", "Zn 67 (4 O) 3.67 26.1 18.3 18.6 -18.7 0.97", "O 119 (GaZn2) 3.71 5.31 5.70 5.32 5.85 0.57", "O 78 (Ga2Zn2, was Ga2Zn) 3.88 4.33 4.63 4.31 4.81 0.10"]}, "run_times": ["r²SCAN ground state, with core levels and field gradients, in VASP, 2 runs (162 to 163 atoms): 604 to 818 s each on 16 vCPUs (AMD EPYC).", "LAK ground state, with core levels and field gradients, in VASP (163 atoms): 455 s on 16 vCPUs (Intel Xeon).", "HSE06 ground state, with core levels and field gradients, in VASP (163 atoms): 2,881 s on 16 vCPUs (AMD EPYC)."]}